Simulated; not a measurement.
{"formula": "La3GaCrS7", "space_group": "P6_3", "property": "electric field gradients and quadrupole couplings", "method": {"name": "r²SCAN", "program": "dft", "known_error": "In our tests on 74 crystals, none a known magnet or with a U, 83 quadrupole couplings lay typically 10% from the measured ones, but small ones can be far off, and in four salts with nearly degenerate d orbitals Fe's Mössbauer splittings were mostly 1.6 to 3 times too large."}, "notes": ["The gradients are for atoms at rest. Vzz is the tensor's principal value of largest size. A coupling is the size of eQVzz/h, for the isotope's tabulated quadrupole moment Q (Stone, IAEA, INDC(NDS)-0833, 2021). A site's number counts its element's sites in the structure's order.", "The remaining notes are on the crystal's structure and ground state.", "r²SCAN can choose the wrong magnetic order, or give one to a crystal that really has none."], "caution": "Some of these results are doubtful; see the notes after them.", "structure": {"cell": {"a": 10.251, "c": 6.046}, "sites": [["La", "6c", 0.1391, 0.3739, 0], ["Ga", "2b", "1/3", "2/3", 0.4188], ["Cr", "2a", 0, 0, 0.2884], ["S", "2b", "1/3", "2/3", 0.7878], ["S", "6c", 0.0858, 0.228, 0.539], ["S", "6c", 0.1, 0.5825, 0.2719]], "relaxed_in": "r²SCAN", "starting_structure": "a guess, made by putting other elements into another crystal's structure, and relaxing or resizing it with learned potentials"}, "values": {"sites": {"La": {"Vzz_1e21_V_per_m2": 11.2, "asymmetry": 0.77, "isotope": "139La", "quadrupole_coupling_size_MHz": 56.0, "highest_NQR_line_MHz": 11.3}, "Ga": {"Vzz_1e21_V_per_m2": -1.33, "asymmetry": 0.0, "Vzz_axis": "along c (towards a neighbouring S)", "isotope": "69Ga", "quadrupole_coupling_size_MHz": 5.5, "highest_NQR_line_MHz": 2.75}, "Cr": {"Vzz_1e21_V_per_m2": 0.86, "asymmetry": 0.0, "isotope": "53Cr", "quadrupole_coupling_size_MHz": 3.12, "highest_NQR_line_MHz": 1.56}, "S1": {"Vzz_1e21_V_per_m2": 7.69, "asymmetry": 0.0, "isotope": "33S", "quadrupole_coupling_size_MHz": 12.9, "highest_NQR_line_MHz": 6.45}, "S2": {"Vzz_1e21_V_per_m2": -3.83, "asymmetry": 0.98, "isotope": "33S", "quadrupole_coupling_size_MHz": 6.43, "highest_NQR_line_MHz": 3.69}, "S3": {"Vzz_1e21_V_per_m2": 7.73, "asymmetry": 0.08, "isotope": "33S", "quadrupole_coupling_size_MHz": 13.0, "highest_NQR_line_MHz": 6.49}}}, "ground_state": {"method": "r²SCAN", "program": "dft", "energy_above_hull_meV_per_atom": 0, "magnetic_order": "antiferromagnetic"}, "notes_on_the_results": {"notes": ["By Löwdin's projections, Ga's p orbital along the axis of Vzz holds 0.60 electrons, and the two across it 0.58 each on average. These counts move charge from anions to cations, so they compare only between sites with like neighbours, and to about 0.03 electron. In our tests an imbalance of under 0.2 electron followed the gradient poorly.", "The gradients are those of the magnetic state, whose order, uneven filling of the orbitals or slight distortion can give a site a gradient or an asymmetry that the structure's symmetry forbids. Where it makes a site's atoms differ, the largest is given. Vzz runs from −1.33 to −1.11 at Ga, from +0.25 to +0.86 at Cr and from −3.83 to −3.41 at S2. An NQR line leaves out the hyperfine field of that order, which would split it.", "Where the asymmetry is near 1, Vzz's sign and axis say little.", "The remaining notes are on the crystal's structure and ground state.", "In its magnetic order, a distortion shifts atoms by up to 0.01 Å, which is averaged out in the structure that is given.", "Without a U, the gap in r²SCAN of a compound with moments on an open d shell can be several times too narrow."]}, "run_times": {"this_property": ["r²SCAN single point with electric field gradients (48 atoms, 144 k-points, spin-polarised): 3.8 min on 16 vCPUs (AMD EPYC).", "r²SCAN single point (48 atoms, 144 k-points, spin-polarised): 5.6 min on 16 vCPUs (AMD EPYC).", "Together these used 2.5 vCPU-hours."]}}